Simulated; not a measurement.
{"formula": "NpP2O7", "space_group": "Pa-3", "property": "a calculation that gave no result", "of": {"calculation": "a swap", "settings": {"elements": "electronegative"}}, "method": {"name": "a swap, for the crystal as relaxed in r²SCAN", "program": "dft"}, "notes": ["The remaining notes are on the crystal's structure and ground state.", "A partly filled 5f shell has several states in r²SCAN, and a calculation can end in one that is up to 0.1 eV per atom above the lowest, with another gap and another ranking of the magnetic orders.", "The ground state's moments on neptunium are the spins alone, without the orbital moments that spin–orbit coupling brings. The real moments on neptunium, and their order, may be quite different, or they may vanish.", "r²SCAN puts the filled 5f levels of neptunium too high and the empty ones too low, so the real gap may be much wider than r²SCAN's, as it was by 1.5 to 2 eV in our tests of three dioxides.", "With spin–orbit coupling a gap in r²SCAN is usually too narrow, so it needn't be nearer the real one than the gap without.", "r²SCAN can choose the wrong magnetic order, or give one to a crystal that really has none."], "caution": "The crystal's structure or ground state is in some doubt; see the notes after the results.", "structure": {"cell": {"a": 8.819}, "sites": [["Np", "4a", 0, 0, 0], ["P", "8c", 0.3969, 0.3969, 0.3969], ["O", "4b", 0.5, 0.5, 0.5], ["O", "24d", 0.0552, 0.7345, 0.4255]], "relaxed_in": "r²SCAN", "starting_structure": "a guess, made by putting other elements into another crystal's structure, and relaxing or resizing it with learned potentials"}, "ground_state": {"method": "r²SCAN", "program": "dft", "energy_above_hull_meV_per_atom": 20, "magnetic_order": "ferromagnetic", "kind_of_order_is_decided_in_this_method": false}, "notes_on_the_results": {"notes": ["The calculation didn't finish.", "The remaining notes are on the crystal's structure and ground state.", "The crystal lies 20 meV per atom above another structure of this formula, one built by analogy with a form of HfP₂O₇, in space group P2_1/c.", "The magnetic order is undecided, since the lowest states are too close to rank with confidence.", "The gap depends on the order: in r²SCAN and on the same k-points, another state, with opposed spins and no net moment, has a gap that is 0.11 eV wider.", "The ground state's band edges weren't searched for again with spin–orbit coupling, so its gap with that may be too wide."]}, "run_times": {"this_calculation": ["The learned potential PET-OMat, relaxations of a supercell with an antisite pair (80 atoms, 2 defect positions): 1.9 min on 16 vCPUs (AMD EPYC).", "r²SCAN relaxation in a fixed cell (80 atoms, 2×2×2 k-mesh, spin-polarised, 43 steps): 90 min on 16 vCPUs (Intel Xeon).", "r²SCAN relaxation in a fixed cell, with its SCF unconverged (80 atoms, 2×2×2 k-mesh, spin-polarised): 18 min on 16 vCPUs (Intel Xeon).", "r²SCAN relaxation in a fixed cell, unfinished (80 atoms, 2×2×2 k-mesh, spin-polarised): 5.0 h on 32 vCPUs (Intel Xeon).", "r²SCAN single point (40 atoms, 32 k-points, spin-polarised): 72 s on 16 vCPUs (Intel Xeon).", "r²SCAN single point (40 atoms, 16 k-points, spin-polarised): 3.9 min on 4 vCPUs (Intel Xeon).", "Together these used 190 vCPU-hours."]}}